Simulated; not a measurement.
{"formula": "SrRuRhAs2", "space_group": "I-4m2", "property": "electric field gradients and quadrupole couplings", "method": {"name": "r²SCAN", "program": "dft", "known_error": "In our tests on 74 crystals, 83 quadrupole couplings of various elements lay typically 10% from the measured ones, and within 25% four times in five, though small ones can be far off."}, "notes": ["The gradients are for atoms at rest. Vzz is the tensor's principal value of largest size. A coupling is the size of eQVzz/h, for the isotope's tabulated quadrupole moment Q (Stone, IAEA, INDC(NDS)-0833, 2021)."], "caution": "Some of these results are doubtful; see the notes after them.", "structure": {"cell": {"a": 4.088, "c": 12.011}, "sites": [["Sr", "2a", 0, 0, 0], ["Ru", "2c", 0, 0.5, 0.25], ["Rh", "2d", 0, 0.5, 0.75], ["As", "4e", 0, 0, 0.359]], "relaxed_in": "r²SCAN", "starting_structure": "a calculated one from the Open Quantum Materials Database"}, "values": {"sites": {"Sr": {"Vzz_1e21_V_per_m2": -3.4, "asymmetry": 0.0, "isotope": "87Sr", "quadrupole_coupling_size_MHz": 25.0, "highest_NQR_line_MHz": 4.17}, "Ru": {"Vzz_1e21_V_per_m2": 0.51, "asymmetry": 0.0, "isotope": "101Ru", "quadrupole_coupling_size_MHz": 5.68, "highest_NQR_line_MHz": 1.7}, "Rh": {"Vzz_1e21_V_per_m2": 2.58, "asymmetry": 0.0}, "As": {"Vzz_1e21_V_per_m2": 3.58, "asymmetry": 0.6, "Vzz_axis": "at right angles to c", "isotope": "75As", "quadrupole_coupling_size_MHz": 26.9, "highest_NQR_line_MHz": 14.2}}}, "ground_state": {"method": "r²SCAN", "program": "dft", "energy_above_hull_meV_per_atom": 0, "magnetic_order": "none"}, "notes_on_the_results": {"notes": ["By Löwdin's projections, As's p orbital along the axis of Vzz holds 1.18 electrons, and the two across it 1.19 each on average. These counts move charge from anions to cations, so they compare only between sites with like neighbours, and to about 0.03 electron. In our tests an imbalance of under 0.2 electron followed the gradient poorly.", "At Sr, Ru and Rh, a coarser mesh of k-points may change the gradient by up to a quarter, or by 0.04 × 10²¹ V/m² where it is small."]}, "run_times": {"this_property": ["r²SCAN single point with electric field gradients, 2 runs (5 atoms): 25 s (1,944 k-points) and 49 s (4,000 k-points) on 4 vCPUs (AMD EPYC).", "r²SCAN single point (5 atoms, 864 k-points): 19 s on 4 vCPUs (AMD EPYC).", "Together these used 6.2 vCPU-minutes."]}}